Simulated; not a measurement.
{"property": "adsorption energy", "adsorbate": "O2", "adsorbate_name": "oxygen", "adsorbate_formula": "O2", "surface": "bare Cu(111)", "series": ["Adsorption of light diatomic gases on bare Cu(111), changing the molecule", "Adsorption of oxidants on bare Cu(111), changing the oxidant", "Adsorption of O2 on the close-packed faces of bare metals, changing the metal", "Adsorption of O2 on bare Cu, changing the face", "Adsorption of O2 on the metals, nitrides and oxides that meet in selective deposition, changing the surface"], "definition": "The energy of the slab with one adsorbate, less those of the relaxed clean slab and the free adsorbate, so that a negative one means binding. It has no zero-point, thermal or spin–orbit term.", "method": "Plane-wave PAW DFT, with a dipole correction and Gaussian smearing of 0.2 eV, extrapolated to none. r²SCAN+rVV10 relaxed the slabs at a cutoff of 570 eV with a shifted 2×2 mesh, and their energies are single points with a shifted 4×4 mesh. rev-vdW-DF2, vdW-DF2 and RPBE each relaxed the lowest structure and its references again, with no search of its own (so a looser form may be lower in it) and with the slab scaled to its own lattice, at 510 eV (570 for vdW-DF2). The free adsorbate is in a box, at Γ with 0.01 eV of smearing. The DFT code's cutoffs are the middle of a smooth edge, and its single points have its search for lower electronic states. The slab's runs have no spin, and that with the adsorbate was tested for a magnetic state.", "slab": "The slab was cut from the bulk crystal, with 4 atomic layers. The lowest 2 are held at the bulk's places. Its cell has 64 Cu, and one adsorbate on one side, which is 1.14 per nm².", "search": "The learned potential PET-MAD with D3 and another learned potential proposed poses from 208 starts and 24 further moves. DFT took a few steps in 10 trials, and went on to relax 5. The search was for the whole molecule, and didn't look for its reactions, whose products may lie much lower. Starts were put in contact, so a barrier may lie between the gas and a structure here.", "known_errors": "Against 21 measured energies of atoms, CH₃, CO and NO on late transition metals, most at a higher coverage than ours, r²SCAN+rVV10 failed our check. It missed them by 0.55 eV on average (23% of their mean), always binding too strongly, and changes between like cases by 0.14 eV (38%). The other methods' errors in the energies were 20% in rev-vdW-DF2, 8% in vdW-DF2 and 8% in RPBE. For CO and NO alone r²SCAN+rVV10's error was 51%, and it put CO on another site on 4 of 5 metals where it is measured on top. Against the RPA on its own structures, on Cu, Ru, Mo and TiN, r²SCAN+rVV10 bound molecules more strongly by 0.42 eV on average (44%, in 38 cases), and atoms and radicals by 0.45 eV (12%, in 17). rev-vdW-DF2 did so by 21% and 13%. In 70 random cases, two searches that were at least as thorough as this one differed by over 0.05 eV in five (by up to 1.2 eV, or about 50%), and in a sixth only one of them found a minimum with the molecule whole. So a lower structure is missed in a few per cent or more. In 25 cases, 1.3 to 2 times the area moved the energy by 0.02 eV on average (1%), and 0.19 at most. On ten metallic faces two more held layers moved CO's and O's energies by 0.06 eV on average (2%), and by 0.13 at most.", "adsorption_energy_eV": {"r²SCAN+rVV10": -1.06, "rev-vdW-DF2": -0.99, "vdW-DF2": null, "RPBE": -0.33}, "why_null": {"vdW-DF2": "It didn't keep this form in that functional. 2 of its O are each bonded to 2 Cu of the surface. Its O–O bond is 1.60 Å long, as in a strained peroxide, which is just too long for it to count as whole here."}, "agreement": "The 3 functionals agree on the sign. They span 0.73 eV, or 69% of r²SCAN+rVV10's value.", "log10_of_the_desorption_rate_per_s": {"about": "Only an estimate, which takes the binding energy for the barrier. Its prefactor of 1e15 per second is assumed, and could be off by two or three powers of ten. Each 0.1 eV of error in the energy is about another, and r²SCAN+rVV10 mostly binds too strongly, so the true rate is probably higher, and may lie outside the range. A reaction may come first.", "150 °C": {"r²SCAN+rVV10": 2, "range_over_the_functionals": [2, 11]}, "300 °C": {"r²SCAN+rVV10": 6, "range_over_the_functionals": [6, 12]}}, "in_r²SCAN+rVV10": {"geometry": {"about": "A bond here is a distance within 0.4 Å of the sum of two covalent radii, or 0.3 Å with H.", "binding": "2 of its O are each bonded to 2 Cu of the surface.", "bonds_to_the_surface": {"adsorbate O to surface Cu": {"ang": [1.91, 1.91, 2.07, 2.08], "bond_index_ICOBI": [0.23, 0.23, 0.19, 0.19]}}, "height_of_its_lowest_O_over_the_outermost_Cu_ang": 1.47, "its_most_changed_bonds_free_and_adsorbed_ang": {"O–O": [[1.205, 1.501]]}, "largest_move_in_the_slab_but_for_H_ang": {"Cu": 0.22}, "shortest_distance_to_its_periodic_images_ang": 8.58}, "parts_of_the_energy_eV": {"straining_the_slab": 0.32, "straining_the_adsorbate": 1.84, "joining_the_two_in_those_shapes": -3.22}, "rVV10's_term_within_the_whole_eV": -0.18, "bader_charges_e": {"net_on_the_adsorbate's_atoms": -1.12, "at_its_closest_bonds_before_and_after": {"adsorbate O": [0.0, -0.56], "surface Cu": [-0.03, 0.23]}}, "dipole_of_the_free_adsorbate_debye": 0.0, "work_function_clean_and_covered_eV": [4.93, 5.31], "d_band_centre_of_the_clean_site_from_the_fermi_level_eV": {"Cu": -2.6}, "moments_muB": {"free_adsorbate": 2.0, "clean_slab": 0.0, "slab_with_the_adsorbate": 0.0, "of_which_on_the_adsorbate_by_hirshfeld": 0.0}, "vibrations": {"about": "Harmonic and unscaled. The slab is fixed but for atoms bonded to the adsorbate (unless 6.5 or more times as heavy as their partner), so some modes are partly the slab's. The zero-point change is with all of it fixed. The adsorbed list has only modes with over 12% of their kinetic energy on the adsorbate. Modes against the surface are rough, and those under 100 cm⁻¹ aren't listed.", "free_per_cm": [1627], "adsorbed_per_cm": [670, 458, 452, 295, 258, 192, 173, 138, 132, 104], "change_of_zero_point_energy_on_adsorption_eV": 0.03}, "other_relaxed_structures": [{"binding": "1 of its O is bonded to 1 Cu of the surface; 1 of its O is bonded to 2 Cu of the surface.", "closest_bonds": ["adsorbate O to surface Cu, 1.87 Å", "adsorbate O to surface Cu, 1.95 Å"], "energy_from_the_same_zero_eV": -0.97}, {"binding": "2 of its O are each bonded to 1 Cu of the surface.", "closest_bonds": ["adsorbate O to surface Cu, 1.95 Å", "adsorbate O to surface Cu, 1.95 Å"], "moment_muB": 0.88, "energy_from_the_same_zero_eV": -0.64}], "structure": {"about": "In Å, from the slab's nearest atom, with z along the outward normal.", "cell_ang": [[10.07, 0.0, 0.0], [-5.035, 8.721, 0.0], [0.0, 0.0, 23.0]], "adsorbate": ["O 1.88 -0.63 1.49", "O 1.00 0.58 1.52"], "nearest_atoms_of_the_slab": ["Cu 0.00 0.00 0.00", "Cu 2.90 -0.03 0.00", "Cu 1.43 -2.13 0.14", "Cu 1.47 2.08 0.16", "Cu 4.02 -2.25 -0.02", "Cu -1.13 2.20 -0.02", "Cu 1.46 0.69 -1.99", "Cu 2.71 -1.48 -2.01", "Cu -1.12 -2.23 0.00", "Cu 4.01 2.20 -0.01", "Cu -2.39 -0.02 -0.01", "Cu 5.29 -0.01 -0.01"]}}, "as_the_other_functionals_relaxed_it": {"rev-vdW-DF2": {"lattice_longer_by_percent": 1.3, "bond_from_its_O_to_Cu_ang": 1.92}, "RPBE": {"lattice_longer_by_percent": 3.2, "bond_from_its_O_to_Cu_ang": 1.95}}, "orbital_levels_from_the_vacuum_eV": {"about": "An empty level within 1.2 eV of the vacuum is left out.", "r²SCAN+rVV10": {"free_adsorbate": {"highest_filled": -7.38, "lowest_empty": -3.94}}}, "runs_below": "They are those on the slab with its adsorbate, and any that ran out of memory. The references' had like inputs, and are left out with their warnings. The first steps were stopped after six on purpose, which the DFT code can call a failure.", "run_times": ["relaxations with a learned potential, and not DFT (66 atoms): 17 s on one shared H100.", "search for poses with the learned potential PET-MAD-S 1.6.0 and D3 (66 atoms): 663 s on 16 vCPUs (AMD EPYC).", "r²SCAN+rVV10 first steps from several poses in the DFT code, 3 runs (66 atoms): 850 to 1,315 s each on 8 vCPUs (AMD EPYC).", "r²SCAN+rVV10 relaxation, 4 runs (66 atoms): 199 to 505 s each on 8 vCPUs (AMD EPYC).", "r²SCAN+rVV10 forces at displaced structures, for vibrations, in the DFT code (66 atoms): 1,974 s on 8 vCPUs (AMD EPYC).", "r²SCAN+rVV10 single point, 2 runs (66 atoms): 528 to 826 s each on 16 vCPUs (AMD EPYC).", "r²SCAN+rVV10 single point (66 atoms): 421 s on 8 vCPUs (AMD EPYC).", "rev-vdW-DF2 relaxation (66 atoms): 87 s on 8 vCPUs (AMD EPYC).", "rev-vdW-DF2 single point (66 atoms): 99 s on 8 vCPUs (AMD EPYC).", "vdW-DF2 relaxation (66 atoms): 177 s on 8 vCPUs (AMD EPYC).", "vdW-DF2 single point (66 atoms): 86 s on 16 vCPUs (AMD EPYC).", "RPBE relaxation (66 atoms): 72 s on 8 vCPUs (AMD EPYC).", "RPBE single point (66 atoms): 57 s on 16 vCPUs (AMD EPYC)."]}